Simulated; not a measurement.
{"formula": "Ba4AuS3", "space_group": "Pmmm", "property": "magnetic ground state among collinear orders", "method": {"name": "r²SCAN+rVV10", "program": "dft", "known_error": "On metals with no moment on V to Ni or in an f shell in our tests, it told rightly whether a magnet has a net moment or is an antiferromagnet in 4 of 7, gave moments to 7 of 18 that have no magnetic order, and made weak magnets' moments several times too large. Its competing phases and elements may have used any of our builds. Put on one zero, their energies agreed within 0.13 meV per atom in nine of ten, but about one magnetic run in fifty ended in another state."}, "notes": ["The moments are spins alone, and a site's is that within a sphere whose radius is about 0.4 of its atom's shortest bond.", "The values with spin–orbit coupling rest on a further run, with no atom moved and the spins started along c. All the others leave it out.", "The polarisation is averaged over about 0.1 eV.", "This is the lowest state found from two collinear starts."], "caution": "Some of these results are doubtful; see the notes after them.", "values": {"magnetic_order": "ferromagnetic", "kind_of_order_is_decided_in_this_method": false, "net_moment_μB_per_formula_unit": 0.36, "magnetisation_T": 0.015, "site_moments_μB": {"Au": 0.04}, "spin_polarisation_at_fermi_level_percent": 14, "with_spin_orbit": {"net_spin_moment_μB_per_formula_unit": 0.22}, "without_it_on_the_same_k_points": {"net_spin_moment_μB_per_formula_unit": 0.36}}, "structure": {"cell": {"a": 4.501, "b": 6.414, "c": 9.268}, "sites": [["Ba", "1a", 0, 0, 0], ["Ba", "1c", 0, 0, 0.5], ["Ba", "2t", 0.5, 0.5, 0.2619], ["Au", "1e", 0, 0.5, 0], ["S", "1g", 0, 0.5, 0.5], ["S", "2s", 0.5, 0, 0.2532]], "relaxed_in": "r²SCAN+rVV10", "starting_structure": "a calculated one from the Open Quantum Materials Database"}, "ground_state": {"method": "r²SCAN+rVV10", "program": "dft", "energy_above_hull_meV_per_atom": 90}, "notes_on_the_results": {"notes": ["The magnetic order is undecided, since no order with opposed spins was tried. The values are for parallel spins. DFT often gives a metal weak moments that the real one lacks, so this one's may not be real.", "Spin–orbit coupling takes the ground state's density of states at the Fermi level from 0.51 to 0.37 per eV per atom."]}}